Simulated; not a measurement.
{"formula": "Ti2Pd2GaSb", "space_group": "I-42d", "property": "second-order optical susceptibility", "method": {"name": "r²SCAN perturbation theory to third order, for the electrons at low frequency with the ions held", "program": "The DFT code, with our own scripts for the figures over directions", "known_error": "The error of these figures isn't known, since our tests against measurement counted no such run."}, "notes": ["The response has local fields but no excitons, and keeps r²SCAN's own gap, which is about 0.6 eV on its k-mesh, though a mesh can miss the band edges.", "A direction in square brackets is a lattice vector's.", "The values leave out spin–orbit coupling.", "The remaining notes are on the crystal's structure and ground state.", "In an intermetallic compound, boride, carbide or silicide of a transition metal, the gap in r²SCAN can be too wide as well as too narrow."], "caution": "Some of these results are doubtful; see the notes after them.", "structure": {"cell": {"a": 6.068, "c": 12.092}, "sites": [["Ti", "8c", 0, 0, 0.2438], ["Pd", "8d", 0.242, 0.25, 0.125], ["Ga", "4a", 0, 0, 0], ["Sb", "4b", 0, 0, 0.5]], "relaxed_in": "r²SCAN", "starting_structure": "a calculated one from the Open Quantum Materials Database"}, "values": {"powder_d_pm_per_V": null, "largest_d_with_pump_and_harmonic_polarised_alike_pm_per_V": null}, "ground_state": {"method": "r²SCAN", "program": "dft", "energy_above_hull_meV_per_atom": 8, "magnetic_order": "none"}, "notes_on_the_results": {"notes": ["This run failed a check, so its figures are only in these notes, as calculated, and aren't given as values. In r²SCAN the least direct gap is only 0.63 eV, under our limit of 0.7 eV, below which a response of third order depends strongly on the gap, and may not be converged.", "d = χ⁽²⁾/2 in pm/V, with x, y and z along a, b and c: d₁₄ = +45.0, and symmetry gives the rest.", "Kurtz and Perry's root mean square over orientations, as for a powder, is 38.0 pm/V. With the pump and its harmonic polarised alike, d reaches 51.9 pm/V, along [221].", "The electrons' refractive index at low frequency is 4.677 for light polarised across c and 4.686 along it. Miller's ratio, the powder's d over the cube of the mean susceptibility of 20.9, is 0.004 pm/V. The run bounds its own numerical error at 0.15 pm/V in an entry of d."]}, "run_times": {"this_property": ["r²SCAN DFPT Raman tensors and χ⁽²⁾ with their ground state (12 atoms, 4×4×4 k-mesh, 6×6×6 k-mesh for the density and further k-points of its own for the field's response): 6.6 min on 16 vCPUs (Intel Xeon)."]}}